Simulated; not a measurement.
{"formula": "PbI2", "space_group": "R-3m", "property": "effective masses", "method": {"name": "r²SCAN+rVV10 without spin–orbit coupling or phonons, as the bare bands' conductivity masses, averaged over each edge's carriers at 300 K", "program": "The DFT code and BoltzTraP2 26.3.1", "known_error": "Without spin–orbit coupling, masses in compounds of Tl, Pb, Bi, Po or At can be far off, and in our tests on two lead chalcogenides were about four times the measured ones or more."}, "notes": ["A carrier's mass is the harmonic mean over directions.", "The distance to the next band is the least at one k-point, among the states within 0.1 eV of the edge.", "Spin–orbit coupling on its heavy atoms can change the masses markedly.", "Coordinates of k are in the reciprocal axes of the conventional cell.", "The remaining notes are on the crystal's structure and ground state.", "Without spin–orbit coupling, the gap in r²SCAN+rVV10 of a halide of Tl or Pb is typically about 10% too narrow.", "With spin–orbit coupling a gap in r²SCAN+rVV10 is usually too narrow, so it needn't be nearer the real one than the gap without."], "values": {"electron_mass_mₑ": 0.4, "electron_masses_by_direction_mₑ": {"in the ab plane": 0.28, "along c": 2.5}, "electron_density_of_states_mass_mₑ": 0.54, "effective_density_of_conduction_states_at_300_K_per_cm3": 9.9e+18, "conduction_bottom_at": "zone-boundary point k = (0, 0, 1.5)", "distance_to_the_next_conduction_band_eV": 0.82, "hole_mass_mₑ": 1.0, "hole_masses_by_direction_mₑ": {"in the ab plane": 1.3, "along c": 0.75}, "hole_density_of_states_mass_mₑ": 1.1, "effective_density_of_valence_states_at_300_K_per_cm3": 3e+19, "valence_top_at": "zone-boundary point k = (0, 0, 1.5)", "distance_to_the_next_valence_band_eV": 0.69}, "structure": {"cell": {"a": 4.561, "c": 21.282}, "sites": [["Pb", "3a", 0, 0, 0], ["I", "6c", 0, 0, 0.245]], "relaxed_in": "r²SCAN+rVV10", "starting_structure": "a measured one from the Crystallography Open Database"}, "ground_state": {"method": "r²SCAN+rVV10", "program": "dft", "energy_above_hull_meV_per_atom": 0, "magnetic_order": "none"}, "run_times": {"this_property": ["r²SCAN+rVV10 single point with band energies, 6 runs (3 atoms, 108 k-points): from 9 s (bands at 58 k-points) to 22 s (bands at 320 k-points) on 4 vCPUs, summing to 1.7 min.", "BoltzTraP2, band interpolation and Boltzmann transport (3 atoms, 2 bands, 612 irreducible k-points): 26 s on 4 vCPUs (AMD EPYC).", "Together these used 8.5 vCPU-minutes."]}}